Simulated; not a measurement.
{"formula": "InCl", "space_group": "P2_13", "property": "the band gap as a Kohn–Sham gap plus an explicit derivative discontinuity", "method": {"name": "the GLLB-SC potential, starting from the crystal as relaxed in r²SCAN+rVV10", "program": "GPAW 26.7.0", "run_in": "GLLB-SC", "in_general": "Kuisma and colleagues' potential (2010) models exact exchange, and jumps when an electron is added. It runs self-consistently on the ground state's structure, in any antiferromagnetic order, without spin–orbit coupling. Against measured gaps (Tran and Blaha's list, 2017), at measured cells, ours err by 0.35 eV without bias for 29 common s–p semiconductors. They average 0.8 eV too high for 19 wide-gap insulators, and 0.9 too low for four copper(I) compounds. GPAW gives the levels and the discontinuity, and our own scripts find the band edges. Any check in JDFTx uses pseudopotentials from an atomic solver of our own, since it can't read GPAW's files."}, "values": {"band_gap_in_GLLB-SC_in_eV": 3.32, "excess_of_the_least_direct_gap_over_the_band_gap_in_GLLB-SC_in_eV": 0}, "structure": {"cell": {"a": 12.148}, "sites": [["In", "4a", 0.0337, 0.0337, 0.0337], ["In", "4a", 0.4642, 0.4642, 0.4642], ["In", "12b", 0.0318, 0.7488, 0.7832], ["In", "12b", 0.0287, 0.7517, 0.285], ["Cl", "4a", 0.2068, 0.2068, 0.2068], ["Cl", "4a", 0.8025, 0.8025, 0.8025], ["Cl", "12b", -0.0055, 0.3041, 0.9433], ["Cl", "12b", 0.0156, 0.3054, 0.4393]], "relaxed_in": "r²SCAN+rVV10", "starting_structure": "a measured one from the Crystallography Open Database"}, "notes_on_the_results": {"notes": ["Band gap in GLLB-SC, by GPAW, on the structure that r²SCAN+rVV10 gave: 3.32 eV, direct, at a point near k = (0.24, 0, 0.19). Here k is in the reciprocal axes of the conventional cell.", "The Kohn–Sham levels lie 2.29 eV apart, and the derivative discontinuity raises the empty ones by 1.03 eV.", "Band gap in r²SCAN+rVV10 itself, by our DFT code in the ground state: 2.24 eV, indirect, from a point near k = (0.25, 0.19, 0) to a point near k = (0.28, 0, 0.06)."]}, "run_times": {"this_calculation": ["GPAW, GLLB-SC ground state and band-edge search (64 atoms, 2×2×2 k-mesh): 9.2 h on 32 vCPUs (AMD EPYC)."]}}